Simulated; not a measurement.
{"formula": "BiVO4", "space_group": "I4_1/a", "property": "relaxed structure and ground state", "method": {"name": "PBE", "program": "dft", "in_general": "The crystal is relaxed with density functional theory in a plane-wave PAW code, using PBE, a GGA functional, with spin. DFT starts from a learned potential's guess (PET-MAD or PET-OMat) where that lies near the starting structure, and from the starting structure too where the guess goes far. A few collinear magnetic orders are tried wherever a moment survives, and the relaxation keeps the starting symmetry unless such an order lowers it. All this is at 0 K, for perfectly ordered crystals, without zero-point energy, spin–orbit coupling, a Hubbard U or long-range dispersion forces.", "caveats": ["Spin–orbit coupling, which is left out, may narrow this gap. In our tests on 266 insulators with bismuth, pooled over methods from PBE and r²SCAN to hybrids and G₀W₀, it took 0.45 eV off the gap in the median, and up to 1.7."]}, "structure": {"origin_choice": 2, "cell": {"a": 5.166, "c": 11.779}, "sites": [["Bi", "4a", 0, 0.25, 0.125], ["V", "4b", 0, 0.25, 0.625], ["O", "16f", 0.1383, -0.0009, 0.2969]], "relaxed_in": "PBE", "starting_structure": "a calculated one from the Materials Project", "before_relaxation": {"space_group": "I4_1/a", "origin_choice": 2, "cell": {"a": 5.122, "c": 11.592}, "sites": [["Bi", "4a", 0, 0.25, 0.125], ["V", "4b", 0, 0.25, 0.625], ["O", "16f", 0.141, 0, 0.2959]]}}, "values": {"volume_Å3_per_atom": 13.1, "density_g_per_cm3": 6.84, "formation_energy_eV_per_atom": -1.955, "band_gap_eV": 2.2, "least_direct_gap_eV": 2.25, "magnetic_order": "none"}, "measured": ["Measured at 295 K, in space group C2/c: a = 7.247 Å, b = 11.697 Å, c = 5.090 Å and β = 134.22° (Sleight et al., Materials Research Bulletin, 1979; COD 9013437). The relaxed volume is 1.7% larger. The relaxed crystal is more symmetric than the measured one: its cell's shape differs by strains of up to 1.1%, and its atoms are displaced by up to 0.10 Å."], "notes_on_the_results": {"notes": ["Relaxed BiVO₄: space group I4_1/a, 12 atoms in the primitive cell, 13.10 Å³ per atom, 6.84 g/cm³", "Neighbours: Bi has 8 O (4 at 2.45 and 4 at 2.51 Å) [BiO₈ triangular dodecahedron]. V has 4 O at 1.74 Å [VO₄ tetrahedron, angles 106 to 116°]. O has 1 V at 1.74 Å and 2 Bi at 2.45 and 2.51 Å. The shortest Bi–V distance is 3.65 Å, Bi–Bi 3.92 Å and V–V 3.92 Å.", "Formation energy: −1.955 eV per atom, from rhombohedral Bi (space group R-3m), bcc V (space group Im-3m) and O₂ molecules.", "Magnetism: no moments survive from a start with parallel spins.", "Band gap (PBE): 2.20 eV, indirect, from a point near k = (0.29, 0.38, 0) to a point near k = (0.09, 0.49, 0). At their nearest, the two edges' k-points lie 0.28 Å⁻¹ apart. The least direct gap is 2.25 eV, at a point near k = (0.1, 0.46, 0). Spin–orbit coupling, which is left out, may narrow this gap. In our tests on 266 insulators with bismuth, pooled over methods from PBE and r²SCAN to hybrids and G₀W₀, it took 0.45 eV off the gap in the median, and up to 1.7. Here k is in the reciprocal axes of the conventional cell."]}, "run_times": {"this_calculation": ["The learned potential PET-OMat, first guess at the structure, which DFT may not use (12 atoms): 10 s on 4 vCPUs (AMD EPYC).", "PBE single point, 2 runs (12 atoms): 8 s (245 k-points) and 11 s (75 k-points, spin-polarised) on 4 vCPUs (AMD EPYC).", "PBE relaxation (12 atoms, 75 k-points, 6 steps): 11 s on 4 vCPUs (AMD EPYC).", "PBE single point with band energies, 3 runs (12 atoms, 75 k-points): from 8 s (bands at 35 k-points) to 18 s (bands at 60 k-points) on 4 vCPUs, summing to 36 s.", "Together these used 5.1 vCPU-minutes."]}}